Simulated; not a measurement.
{"formula": "K2VF6", "space_group": "C2/m", "property": "electric field gradients and quadrupole couplings", "method": {"name": "r²SCAN+U (U = 1 eV on V)", "program": "dft", "known_error": "In our tests on 74 crystals, none a known magnet or with a U, 83 quadrupole couplings lay typically 10% from the measured ones, but small ones can be far off, and in four salts with nearly degenerate d orbitals Fe's Mössbauer splittings were mostly 1.6 to 3 times too large."}, "notes": ["The gradients are for atoms at rest. Vzz is the tensor's principal value of largest size. A coupling is the size of eQVzz/h, for the isotope's tabulated quadrupole moment Q (Stone, IAEA, INDC(NDS)-0833, 2021). A site's number counts its element's sites in the structure's order.", "The gradients are those of the magnetic state, whose order, uneven filling of the orbitals or slight distortion can give a site a gradient or an asymmetry that the structure's symmetry forbids. Where it makes a site's atoms differ, the largest is given. An NQR line leaves out the hyperfine field of that order, which would split it.", "The remaining notes are on the crystal's structure and ground state.", "In our tests on five chlorides and bromides, the gap in r²SCAN with a U was up to 1.5 eV too narrow. We have tested no fluoride, whose gap may be several eV too narrow.", "r²SCAN+U can choose the wrong magnetic order, or give one to a crystal that really has none.", "A U can give moments to a compound with one d electron that really has none, as it does the metal SrVO₃, and VO₂, whose ions really pair.", "With a U, an order of the d orbitals can distort a crystal far more than it really does."], "caution": "Some of these results are doubtful; see the notes after them.", "structure": {"cell": {"a": 9.886, "b": 5.588, "c": 4.616, "beta": 90.01}, "sites": [["K", "4i", 0.3317, 0, 0.7026], ["V", "2a", 0, 0, 0], ["F", "4i", 0.1586, 0, 0.2207], ["F", "8j", 0.077, 0.2328, 0.7718]], "relaxed_in": "r²SCAN+U (U = 1 eV on V)", "starting_structure": "a calculated one, made by putting other elements into a structure from the Materials Project or the Crystallography Open Database and relaxing it with the learned potential PET-OMat"}, "values": {"sites": {"K": {"Vzz_1e21_V_per_m2": -0.31, "asymmetry": 0.9, "isotope": "39K", "quadrupole_coupling_size_MHz": 0.449, "highest_NQR_line_MHz": 0.253}, "V": {"Vzz_1e21_V_per_m2": 11.7, "asymmetry": 0.19, "Vzz_axis": "at 45° to its shortest bond (to F)", "isotope": "51V", "quadrupole_coupling_size_MHz": 14.7, "highest_NQR_line_MHz": 3.14}, "F1": {"Vzz_1e21_V_per_m2": 7.29, "asymmetry": 0.45}, "F2": {"Vzz_1e21_V_per_m2": 6.64, "asymmetry": 0.39}}}, "ground_state": {"method": "r²SCAN+U", "program": "dft", "energy_above_hull_meV_per_atom": 0, "magnetic_order": "ferromagnetic", "kind_of_order_is_decided_in_this_method": false}, "notes_on_the_results": {"notes": ["By Löwdin's projections, V's d orbitals hold 2.94 electrons, and dxy + dx²−y² − (dxz + dyz)/2 − dz² is +0.69, with z along the axis of Vzz. These counts move charge from anions to cations, so they compare only between sites with like neighbours, and to about 0.03 electron. A positive imbalance makes Vzz more positive, but uneven p orbitals, which aren't counted, often outweigh it.", "Where the asymmetry is near 1, Vzz's sign and axis say little.", "The remaining notes are on the crystal's structure and ground state.", "The crystal's relaxation began in space group P-3m1 with 9 atoms in the primitive cell, and didn't keep that symmetry.", "The magnetic order is undecided, since the lowest states are too close to rank with confidence.", "The electrons with a U may settle in several states, and this is the lowest that a search found in this cell."]}, "run_times": {"this_property": ["r²SCAN+U single point with electric field gradients (9 atoms, 320 k-points, spin-polarised): 12 s on 16 vCPUs (Intel Xeon).", "r²SCAN+U single point (9 atoms, 320 k-points, spin-polarised): 15 s on 16 vCPUs (Intel Xeon).", "Together these used 7.2 vCPU-minutes."]}}